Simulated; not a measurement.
{"formula": "C2H7IN6", "space_group": "Pna2_1", "property": "band gap", "method": {"name": "HSE06, without phonons or spin–orbit coupling, but for the values that name the coupling", "program": "dft", "known_error": "In our tests on crystals of molecules or rare-gas atoms, HSE06's gap was 2 to 4.6 eV narrower than our G₀W₀'s and 3.8 narrower than one measured band gap, though 0.3 above one edge of absorption."}, "notes": ["HSE06's band edges were sought on its k-mesh, at points where the ground state's bands lie at or near their edges, and where its own levels pointed to a narrower gap. So a place that symmetry doesn't fix is usually taken from those bands, and is only rough.", "The change that spin–orbit coupling makes to the gap is from HSE06 made self-consistent with it.", "Coordinates of k are in the reciprocal axes of the conventional cell."], "structure": {"cell": {"a": 9.173, "b": 16.96, "c": 4.876}, "sites": [["C", "4a", 0.0886, 0.1559, 0], ["C", "4a", 0.1702, 0.8899, 0.4897], ["H", "4a", 0.0498, 0.4427, 0.2175], ["H", "4a", 0.0677, 0.2185, 1.0342], ["H", "4a", 0.1147, 0.5302, 0.1033], ["H", "4a", 0.1662, 0.8001, 0.2123], ["H", "4a", 0.1833, 0.1375, 0.1177], ["H", "4a", 0.1063, 0.1439, 0.7828], ["H", "4a", 0.1689, 0.3513, 0.7388], ["N", "4a", 0.026, 0.944, 0.7992], ["N", "4a", 0.0353, 0.8894, 0.5956], ["N", "4a", 0.1493, 0.9773, 0.8254], ["N", "4a", 0.1192, 0.4701, 0.0834], ["N", "4a", 0.2232, 0.847, 0.2894], ["N", "4a", 0.2407, 0.9456, 0.6349], ["I", "4a", 0.0688, 0.6793, 0.9764]], "relaxed_in": "r²SCAN+rVV10", "starting_structure": "a measured one from the Crystallography Open Database"}, "values": {"band_gap_eV": 4.11, "gap_type": "direct", "valence_top_at": "near k = (0.22, 0, 0)", "conduction_bottom_at": "near k = (0.22, 0, 0)", "least_direct_gap_eV": 4.11, "band_gap_with_spin_orbit_eV": 3.91, "least_direct_gap_with_spin_orbit_eV": 3.91}, "ground_state": {"method": "r²SCAN+rVV10", "program": "dft", "energy_above_hull_meV_per_atom": 281, "band_gap_eV": 3.23, "band_gap_with_spin_orbit_eV": 3.05, "magnetic_order": "none"}, "notes_on_the_results": {"notes": ["The valence bands are as high at Γ, to within 0.01 eV.", "The conduction bands are as low at the zone-boundary point k = (0.5, 0, 0), to within 0.01 eV.", "The remaining notes are on the crystal's structure and ground state.", "Its volume ends 5% smaller and its cell's c ends 11% shorter than in the measured structure from which it began. The calculation leaves out thermal and zero-point expansion."]}, "run_times": {"this_property": ["HSE06 single point with band energies (64 atoms, 8 k-points, bands at 5 k-points): 31 s on 32 vCPUs (AMD EPYC).", "HSE06 single point with band energies (64 atoms, 6 k-points, bands at 4 k-points): 1.8 min on 16 vCPUs (Intel Xeon).", "HSE06+SOC single point with band energies (64 atoms, 6 k-points, bands at 4 k-points): 6.4 min on 32 vCPUs (Intel Xeon).", "Together these used 4.2 vCPU-hours."]}}